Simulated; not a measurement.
{"formula": "TlCrPuO6", "space_group": "P-31c", "property": "orbital make-up of the electronic states", "method": {"name": "r²SCAN+U (U = 1 eV on Cr and 1 eV on Pu), with Löwdin's projections of the states", "program": "dft", "known_error": "We haven't tested it with a U on an f shell, and without a U another choice of orbitals often changes a share by 10 to 60% of itself, and typically moves a centre by 0.1 eV, or by 0.3 for an early metal's d and 0.7 for a metal's p."}, "notes": ["The DFT code projects the states on free atoms' orbitals, made orthogonal by Löwdin's method, and our own script averages over energy, so counts and shares are approximate.", "A shell's centre is the mean energy of the middle 80% of its filled states, over all its element's atoms, and its marks are the means around their 10% and 90% points. Its count includes its share of the bonds, so a formally empty shell has one too.", "What a shell has below the lowest energy that is counted, as in the 2s bands of N, O and F, is left out, so its count can be short.", "Energies are from the valence-band top, and states are counted down to −12 eV, or −17 for Tl 6s. A shell may have gaps between its marks, so its centre is a mean and needn't be a level. Weight in a distant band can pull a mark far out, and the centre too.", "The U lowers the filled states of the shell that it acts on and raises the empty ones, so these figures depend on its size.", "In reality the 5f states of Pu are much changed by spin–orbit coupling and by correlation, which are left out, so their figures are only a rough guide.", "The shares of the highest filled and the lowest empty state are means over any states that are degenerate with them. Those within 0.3 eV can differ, since a flatter band nearby can outweigh that state.", "The rest of the states lies in shells that aren't named, such as most elements' outer s, or in no orbital, as between the atoms. Most metals' empty p shells aren't projected on, so their neighbours' counts and shares take in part of that weight.", "The d shell of Pu is wide enough to take in part of the neighbours' states, so its weight in the filled states can be too high.", "These states are calculated without spin–orbit coupling, which would split Tl 6p.", "The remaining notes are on the crystal's structure and ground state.", "In our tests on oxides, the gap in r²SCAN with a U missed measured ones by 0.5 eV on average, and was about as often too wide as too narrow.", "r²SCAN+U can choose the wrong magnetic order, or give one to a crystal that really has none."], "caution": "The crystal's structure or ground state is in some doubt; see the notes after the results.", "structure": {"cell": {"a": 5.302, "c": 9.435}, "sites": [["Tl", "2b", 0, 0, 0], ["Cr", "2c", "1/3", "2/3", 0.25], ["Pu", "2d", "2/3", "1/3", 0.25], ["O", "12i", 0.0155, 0.363, 0.1361]], "relaxed_in": "r²SCAN+U (U = 1 eV on Cr and 1 eV on Pu)", "starting_structure": "a calculated one from the Alexandria database"}, "values": {"filled_shells": {"Tl 6s": {"electrons_per_atom": 0.8, "centre_eV": -6.24, "lower_mark_eV": -8.9, "upper_mark_eV": -2.6}, "Tl 6p": {"electrons_per_atom": 0.6, "centre_eV": -4.26, "lower_mark_eV": -5.3, "upper_mark_eV": -1.7}, "Cr 3d": {"electrons_per_atom": 4.1, "centre_eV": -2.52, "lower_mark_eV": -4.9, "upper_mark_eV": -0.3}, "Pu 6d": {"electrons_per_atom": 1.5, "centre_eV": -4.32, "lower_mark_eV": -6.2, "upper_mark_eV": -2.3}, "Pu 5f": {"electrons_per_atom": 4.7, "centre_eV": -2.3, "lower_mark_eV": -4.2, "upper_mark_eV": -0.7}, "O 2p": {"electrons_per_atom": 4.7, "centre_eV": -3.25, "lower_mark_eV": -5.4, "upper_mark_eV": -1.4}}, "shares_within_0.3_eV_of_the_valence_band_top_percent": {"O 2p": 42, "Cr 3d": 40, "Pu 5f": 12, "Pu 6d": 1, "Tl 6p": 1, "the rest": 4}, "shares_within_0.3_eV_of_the_conduction_band_bottom_percent": {"Pu 5f": 73, "O 2p": 18, "Cr 3d": 3, "Tl 6s": 2, "the rest": 3}, "shares_of_the_highest_filled_state_percent": {"O 2p": 48, "Cr 3d": 35, "Pu 5f": 12, "the rest": 4}, "shares_of_the_lowest_empty_state_percent": {"Pu 5f": 73, "O 2p": 15, "Tl 6s": 7, "Cr 3d": 1, "Pu 6d": 1, "the rest": 3}, "other_spins_edge_below_the_valence_band_top_eV": 1.11, "other_spins_edge_above_the_conduction_band_bottom_eV": 0.67, "top_and_bottom_have_opposite_spins": false}, "ground_state": {"method": "r²SCAN+U", "program": "dft", "energy_above_hull_meV_per_atom": 176, "magnetic_order": "ferromagnetic", "kind_of_order_is_decided_in_this_method": false}, "notes_on_the_results": {"notes": ["The remaining notes are on the crystal's structure and ground state.", "The ground state's moments on plutonium are the spins alone, without the orbital moments that spin–orbit coupling brings. The real moments on plutonium, and their order, may be quite different, or they may vanish.", "The magnetic order is undecided, since the lowest states are too close to rank with confidence.", "The gap depends on the order: in r²SCAN+U and on the same k-points, another state, with opposed spins and no net moment, has a gap that is 0.07 eV wider.", "The electrons with a U may settle in several states, and this is the lowest that a search found in this cell."]}, "run_times": {"this_property": ["r²SCAN+U single point with density of states (18 atoms, 147 k-points, 864-point k-mesh for the density of states, spin-polarised): 61 s on 16 vCPUs (Intel Xeon)."]}}